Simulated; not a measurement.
{"formula": "BaMgCdF6", "space_group": "Imma", "property": "orbital make-up of the electronic states", "method": {"name": "r²SCAN, with Löwdin's projections of the states", "program": "our DFT code", "known_error": "In our tests on 61 crystals, our DFT code and VASP agreed within 0.05 eV on a centre and 1 point on a share nine times in ten, but another choice of orbitals often changes a share by 10 to 60% of itself, and typically moves a centre by 0.1 eV, or by 0.3 for an early metal's d and 0.7 for a metal's p."}, "notes": ["Our DFT code projects the states on free atoms' orbitals, made orthogonal by Löwdin's method, and our own script averages over energy, so counts and shares are approximate.", "A shell's centre is the mean energy of the middle 80% of its filled states, over all its element's atoms, and its marks are the means around their 10% and 90% points. Its count includes its share of the bonds, so a formally empty shell has one too.", "What a shell has below the lowest energy that is counted, as in the 2s bands of N, O and F, is left out, so its count can be short.", "In our tests against measurement (in arXiv:1505.05245 and arXiv:2007.11150), r²SCAN put the d states of Zn and Cd 1.6 to 3.2 eV too high.", "Energies are from the valence-band top, and states are counted down to −12 eV, or −17 for Ba 5p and Cd 4d. A shell may have gaps between its marks, so its centre is a mean and needn't be a level. Weight in a distant band can pull a mark far out, and the centre too.", "The shares of the highest filled and the lowest empty state are means over any states that are degenerate with them. Those within 0.3 eV can differ, since a flatter band nearby can outweigh that state.", "The empty d shell of Ba is projected on for the shares, and not for the counts.", "The d shell of Ba is wide enough to take in part of the neighbours' states, so its weight in the filled states can be too high.", "These states are calculated without spin–orbit coupling, which would split Ba 5p.", "The remaining notes are on the crystal's structure and ground state.", "The gap of a halide in r²SCAN is typically 25 to 35% too narrow, by our tests."], "caution": "Some of these results are doubtful; see the notes after them.", "structure": {"cell": {"a": 7.053, "b": 7.214, "c": 10.057}, "sites": [["Ba", "4e", 0, 0.25, 0.5849], ["Mg", "4c", 0.25, 0.25, 0.25], ["Cd", "4a", 0, 0, 0], ["F", "4e", 0, 0.25, 0.1651], ["F", "4e", 0, 0.25, 0.8716], ["F", "16j", 0.2024, 0.0584, 0.3833]], "relaxed_in": "r²SCAN", "starting_structure": "a calculated one from the Alexandria database"}, "values": {"filled_shells": {"Ba 5p": {"electrons_per_atom": 6.0, "centre_eV": -8.65, "lower_mark_eV": -8.8, "upper_mark_eV": -7.6}, "Cd 4d": {"electrons_per_atom": 10.0, "centre_eV": -4.85, "lower_mark_eV": -5.2, "upper_mark_eV": -3.0}, "F 2p": {"electrons_per_atom": 5.8, "centre_eV": -1.32, "lower_mark_eV": -3.1, "upper_mark_eV": -0.3}}, "shares_within_0.3_eV_of_the_valence_band_top_percent": {"F 2p": 95, "Cd 4d": 3, "the rest": 1}, "shares_within_0.3_eV_of_the_conduction_band_bottom_percent": {"F 2p": 10, "Ba 5d": 2, "the rest": 88}, "shares_of_the_highest_filled_state_percent": {"F 2p": 98, "Cd 4d": 1, "the rest": 1}, "shares_of_the_lowest_empty_state_percent": {"F 2p": 7, "Ba 5d": 2, "the rest": 90}}, "ground_state": {"method": "r²SCAN", "program": "our DFT code", "energy_above_hull_meV_per_atom": 50, "magnetic_order": "none"}, "notes_on_the_results": {"notes": ["The highest energy at which Ba 5p holds most of the states is −8.36 eV, and the next band begins 2.85 eV above that.", "The rest of the states lies in shells that aren't named, such as most elements' outer s, or in no orbital, as between the atoms. At the conduction-band bottom it is so large that the named shells are a poor description. Most metals' empty p shells aren't projected on, so their neighbours' counts and shares take in part of that weight."]}, "run_times": {"this_property": ["Our DFT code, r²SCAN single point with density of states, 2 runs (18 atoms, 5×5×5 k-mesh, 10×10×10 k-mesh for the density of states): 25 to 26 s each on 16 vCPUs (Intel Xeon).", "Of these, the runs added for the analysis of the shells (methods run: r²SCAN) used 6.9 vCPU-minutes.", "Of these, the runs added for the analysis of the band edges (methods run: r²SCAN) used 6.7 vCPU-minutes.", "A calculation may also rest on runs that weren't added for it."]}}